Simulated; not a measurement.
{"formula": "InSbS3", "space_group": "Pnma", "property": "vacancy", "of": {"defect": "Sb vacancy", "charge": 0}, "method": {"name": "r²SCAN+rVV10 supercell, relaxed in a fixed cell", "program": "dft", "known_error": "In 25 pure metals the vacancy's energy was 0.3 eV from the measured one on average and up to 1.1 eV off, and five vacancies other than O's in compounds with a gap were 0.2 to 1.1 eV too low; no alloy or metallic compound was checked, and of magnetic compounds only two oxides, whose O vacancies were 0.3 and 0.9 eV too high."}, "notes": ["It is in a supercell of 60 atoms that repeats every 10.1 Å.", "In the compound the chemical potential of Sb is at most its element's, and wherever it is lower, the vacancy costs less by as much.", "Only the neutral defect was calculated, though in a crystal with a gap a charged one may cost less.", "The values leave out spin–orbit coupling.", "The remaining notes are on the crystal's structure and ground state.", "The gap in r²SCAN+rVV10 is typically 20 to 30% too narrow, by our tests."], "caution": "The crystal's structure or ground state is in some doubt; see the notes after the results.", "structure": {"cell": {"a": 9.325, "b": 3.824, "c": 13.277}, "sites": [["In", "4c", 0.1526, 0.25, 0.0438], ["Sb", "4c", 0.0268, 0.25, 0.6505], ["S", "4c", 0.001, 0.25, 0.8833], ["S", "4c", 0.1587, 0.25, 0.484], ["S", "4c", 0.3094, 0.25, 0.2082]], "relaxed_in": "r²SCAN+rVV10", "starting_structure": "a calculated one from the Materials Project"}, "values": {"formation_energy_with_its_atom_put_in_its_element_eV": 3.14, "the_same_with_no_atom_moved_eV": 4.49, "element_as": "rhombohedral Sb (space group R-3m)", "change_of_net_moment_muB": 1.0}, "ground_state": {"method": "r²SCAN+rVV10", "program": "dft", "energy_above_hull_meV_per_atom": 0, "magnetic_order": "none"}, "notes_on_the_results": {"notes": ["Relaxing moves the nearest atoms: 3 S by between 1.20 Å inwards and 0.47 Å outwards. The distances that shorten by 0.4 Å or more, to under 3.6 Å, are 1 S–S from 3.55 to 2.13 Å, 1 S–Sb from 3.14 to 2.61 Å, 1 S–S from 3.68 to 3.19 Å and 1 S–S from 4.14 to 3.45 Å. One further Sb atom moves by 0.6 Å.", "The crystal's gap in r²SCAN+rVV10 is 1.66 eV, and the vacancy leaves 1.0 empty states in it, about 0.4 eV above the valence band.", "A learned potential (PET-OMat) gave DFT its first guess. It also pushed the atoms around this vacancy to look for other minima, and the lowest that it reached in that way led DFT to a higher form. Six further starting structures for DFT had a new bond or two between the vacancy's anions. One of those gave the lowest form. Also relaxed: the same site from a starting structure with bonded anions, 0.14 eV higher (its largest move is S's 0.85 Å and its shortest new contact is S–S at 2.07 Å); the same site from a pushed guess, 0.19 eV higher (its largest move is S's 2.12 Å, its shortest new contact is S–S at 2.07 Å and its highest filled level lies about 1.2 eV above the valence band); the same site from a starting structure with bonded anions, 0.22 eV higher (its largest move is S's 1.23 Å and its shortest new contact is S–S at 2.02 Å); the same site from a starting structure with bonded anions, 0.25 eV higher; the same site from a starting structure with bonded anions, 0.65 eV higher; the same site from the undistorted crystal, 0.68 eV higher.", "The remaining notes are on the crystal's structure and ground state.", "Learned potentials relaxed some other structures of this formula and put them higher, and DFT didn't calculate them, so one may still be lower."]}, "run_times": {"this_property": ["The learned potential PET-OMat, relaxations of a supercell with a vacancy (59 atoms, 1 defect position): 45 s on 16 vCPUs (Intel Xeon).", "r²SCAN+rVV10 relaxation in a fixed cell, 13 runs (6 k-points): from 38 s (59 atoms, 9 steps) to 2.6 min (59 atoms, spin-polarised, 13 steps) on 16 vCPUs (AMD EPYC), summing to 17 min.", "r²SCAN+rVV10 relaxation in a fixed cell (59 atoms, 6 k-points, 13 steps): 6 s on one H100 GPU.", "r²SCAN+rVV10 single point, 18 runs (59 atoms): from 24 s (6 k-points) to 92 s (18 k-points, spin-polarised) on 16 vCPUs (AMD EPYC), summing to 13 min.", "r²SCAN+rVV10 single point, 2 runs (20 atoms): 12 s (18 k-points) and 17 s (54 k-points) on 4 vCPUs.", "r²SCAN+rVV10 single point, 2 runs (59 atoms, 6 k-points, spin-polarised): 4 s each on one H100 GPU.", "Together these used 8.3 vCPU-hours and 14 s of an H100.", "Its runs, timed or not, include those on the perfect crystal, but not any shared ones behind its element's energy."]}}